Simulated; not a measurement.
{"material": "amorphous SiO₂/largely crystalline HfO₂ with an oxide layer of 75% Nb and 25% Zr", "family": "dipole layers between amorphous silica and largely crystalline hafnia", "design": {"dopant": "Nb", "codopant": "Zr", "share": 25}, "added_cations_1e14_per_cm2": {"Nb": 5.44, "Zr": 1.81}, "method": "Learned potentials made this structure. NEP89 quenched the two films, and PET-MAD relaxed them, and then, with every mass set to 25 u, melted the middle of the stack at 5000 K, held it at 3200 K for 4.5 ps, cooled it to 1400 K in 9 ps and then to 100 K, and relaxed it. r²SCAN at 500 eV (PAW, Γ point, dipole correction) then relaxed it for up to 12 steps, towards 0.12 eV/Å. Atoms tagged 0 stayed where the potentials put them, and those tagged 2 moved as one body. The undoped stacks' and crystalline oxides' values were calculated beforehand in the DFT code, with the same PAW files. A threshold shift is the vacuum step of a blank, which is the same stack with a layer of HfO₂, less this stack's.", "check_against_measurements": "This method missed its check: for six elements, differences between mean shifts were 0.32 V off, where 0.25 was allowed and predicting no change gives 0.44. That supports a large change's direction, and not its size. The other quantities are unchecked. No measured shift was compared for Nb. No measured shift was compared for Zr.", "limits": "There is no silicon channel, gate metal or fixed charge, and the layer was put at the interface by hand. The potentials have no explicit long-range electrostatics. PET-MAD's energies favour large dipoles more than r²SCAN's do, so it probably exaggerates differences between layers. The slab's free faces can set its gap. The melt's height is fixed by an assumed volume for each oxide, which the added thickness mostly repeats.", "note": "This is one small glass. Its step scatters from glass to glass by 0.6 to 1.2 V, depending on the layer, so only the mean of many is a prediction. A state's shares are as the DFT code divides it among the atoms, and another division would give other shares.", "zero_of_the_shifts": "The blank only adds HfO₂ to HfO₂, which should shift nothing, yet its vacuum step lies 0.26 ± 0.05 V from that of the stack with no layer, for an unknown cause. So the zero of these shifts is unsure by about that much, and those from the blank were mostly more negative than the measured ones. This layer's mean shift is negative from the blank and positive from the stack with no layer, so the calculation doesn't show which way it moves a threshold.", "threshold_shift_of_all_cells_V": {"mean": -0.156, "standard_error": 0.06, "cells": 126, "mean_from_the_stack_with_no_layer": 0.112}, "r2SCAN": {"vacuum_step_hafnia_less_silica_eV": -1.736, "slab_gap_eV": 3.478, "highest_filled_state_shares": {"O": 0.95, "Si": 0.0, "Hf": 0.03, "Zr": 0.0, "Nb": 0.02}, "lowest_empty_state_shares": {"O": 0.32, "Si": 0.0, "Hf": 0.05, "Zr": 0.02, "Nb": 0.62}, "threshold_shift_V": 0.507, "largest_force_left_eV_per_angstrom": 0.114, "dopants": {"Nb": {"effective_coordination_number": 4.97, "oxygen_bond_angstrom": 1.94, "share_of_its_oxygens_on_Si": 0.12, "share_of_its_oxygens_on_Hf": 0.56}, "Zr": {"effective_coordination_number": 4.93, "oxygen_bond_angstrom": 2.031, "share_of_its_oxygens_on_Si": 0.3, "share_of_its_oxygens_on_Hf": 0.5}}, "Si_O_Si_bridges": 45, "oxygens_on_one_Si": 6, "O_O_bonds": 0}, "structure_from_the_learned_potentials": {"cell_angstrom": [10.5, 10.5, 30.0], "elements": "O Si O O Si Si O O O O O Si O Si O Si O O Si O O O O Si Si O Si O Si O Si O O O Si Si O O Si O O O Si O Si O Si Si Si O O O Si Si O O O Si O O O O O O O Si O O O O O O O O O Hf Hf O O O O O O O O Hf O O O O O O O Hf O O O O O O Hf Hf O O O O Hf O Hf Hf O O O Hf Hf O O O O Hf O O O Hf O Hf O O O Hf Hf Hf O Hf O Hf O Hf Hf Hf Hf O O Hf O O O O Zr O Nb O O Nb Nb O Nb O O O Nb O O O O O Nb Zr O O O", "tags": "100000110010011000101101101111001010101110010001001100001110001000001010212211122222122112221212211112211111122111121221112122222222221111221111111111111111111111111111111", "positions_angstrom": [[8.268, 9.554, 9.76], [5.124, 1.172, 6.373], [5.323, 3.706, 8.711], [8.865, 1.651, 6.076], [7.66, 2.62, 6.595], [10.136, 1.412, 7.046], [7.992, 1.854, 13.169], [3.938, 0.452, 10.438], [8.237, 4.099, 6.342], [4.528, 6.225, 8.717], [10.119, 9.504, 11.745], [8.641, 9.618, 8.203], [7.549, 8.554, 5.351], [1.256, 3.438, 13.523], [2.33, 3.434, 12.282], [0.167, 6.698, 8.737], [8.772, 8.165, 7.501], [3.753, 8.69, 9.178], [2.991, 10.029, 9.532], [9.89, 0.076, 7.924], [1.852, 5.895, 11.632], [4.689, 1.231, 12.771], [0.75, 8.021, 7.941], [9.707, 7.94, 11.579], [0.839, 10.465, 11.311], [2.434, 0.303, 8.237], [7.155, 8.853, 10.734], [8.075, 7.936, 11.712], [2.034, 4.4, 11.009], [3.299, 4.307, 10.059], [5.025, 7.752, 8.761], [9.002, 6.321, 5.532], [6.089, 1.836, 10.459], [10.246, 2.674, 8.074], [8.902, 2.896, 12.298], [6.013, 2.256, 8.908], [8.379, 4.417, 12.73], [3.163, 4.462, 7.314], [10.314, 2.603, 9.776], [0.994, 5.0, 13.933], [6.23, 9.941, 11.491], [3.552, 1.296, 5.993], [1.809, 5.321, 7.011], [1.714, 0.391, 12.591], [9.44, 5.14, 6.561], [1.423, 5.681, 8.564], [2.34, 0.419, 6.627], [1.285, 6.384, 13.091], [8.935, 7.883, 5.892], [7.305, 10.165, 7.478], [1.747, 9.507, 10.393], [8.932, 2.747, 10.673], [4.047, 4.688, 8.706], [1.264, 8.144, 6.392], [5.156, 1.198, 8.011], [0.493, 4.634, 6.291], [6.196, 7.895, 9.859], [5.25, 0.748, 11.344], [0.446, 1.223, 10.349], [9.471, 5.82, 8.038], [0.996, 1.225, 6.221], [10.416, 8.448, 5.488], [10.351, 7.107, 12.812], [2.024, 6.709, 6.145], [6.22, 2.295, 5.883], [6.49, 9.203, 6.43], [7.465, 2.416, 8.199], [5.609, 8.139, 7.286], [10.182, 7.218, 10.184], [2.268, 9.375, 6.104], [0.709, 3.86, 10.247], [5.518, 10.246, 5.695], [4.404, 5.062, 24.599], [2.542, 3.318, 18.95], [6.889, 10.311, 22.831], [8.364, 3.312, 24.218], [9.315, 6.873, 20.521], [5.508, 8.566, 20.978], [2.508, 6.884, 19.046], [1.639, 3.308, 22.832], [4.406, 8.56, 24.595], [6.886, 3.312, 22.836], [9.611, 3.32, 22.631], [4.407, 1.561, 24.596], [9.371, 3.431, 15.336], [5.774, 5.062, 23.126], [4.364, 10.313, 22.639], [6.293, 0.292, 15.262], [8.182, 8.511, 20.626], [1.639, 6.808, 22.835], [1.964, 1.556, 24.646], [9.659, 1.563, 24.584], [8.087, 3.63, 18.788], [0.525, 5.059, 23.117], [3.634, 10.224, 15.289], [7.218, 8.562, 24.647], [1.963, 5.056, 24.647], [0.171, 1.496, 21.021], [2.915, 8.543, 20.825], [5.457, 1.454, 20.687], [1.413, 1.574, 19.418], [0.528, 8.557, 23.115], [4.36, 6.814, 22.64], [5.484, 5.07, 21.036], [0.091, 7.067, 18.943], [0.094, 3.228, 19.23], [6.712, 1.773, 18.831], [1.985, 2.526, 14.627], [6.648, 8.471, 19.087], [0.529, 1.558, 23.114], [7.219, 1.56, 24.646], [2.948, 1.621, 20.805], [7.855, 1.932, 17.038], [9.083, 10.377, 20.501], [4.064, 3.306, 20.459], [1.964, 8.559, 24.646], [6.727, 3.475, 15.043], [6.888, 6.811, 22.836], [1.641, 10.309, 22.829], [1.428, 5.054, 19.237], [8.154, 5.155, 20.858], [1.035, 9.84, 15.212], [9.657, 5.064, 24.592], [9.215, 3.39, 20.638], [9.659, 8.56, 24.587], [8.365, 6.81, 24.219], [4.359, 3.317, 22.641], [9.612, 6.812, 22.63], [7.217, 5.061, 24.649], [3.109, 3.307, 24.225], [8.365, 10.31, 24.216], [5.776, 1.561, 23.124], [9.615, 10.312, 22.63], [3.111, 10.307, 24.222], [0.269, 8.536, 20.962], [6.701, 5.13, 19.405], [0.448, 1.551, 17.347], [4.073, 6.827, 20.523], [3.111, 6.807, 24.225], [5.777, 8.562, 23.124], [4.11, 10.305, 20.505], [8.032, 6.689, 18.717], [0.251, 5.156, 20.898], [9.628, 6.79, 17.057], [9.185, 0.466, 15.398], [8.141, 1.727, 20.544], [5.499, 3.509, 18.99], [0.834, 7.033, 16.026], [3.036, 0.985, 13.878], [5.452, 6.69, 19.041], [8.105, 4.557, 14.614], [7.481, 10.36, 19.114], [4.81, 9.407, 18.77], [5.012, 9.826, 16.764], [1.519, 8.58, 19.406], [6.462, 8.748, 17.017], [7.632, 1.45, 15.089], [2.452, 10.332, 19.239], [1.434, 9.007, 17.465], [3.777, 8.119, 16.539], [2.181, 8.289, 15.632], [8.276, 6.062, 15.693], [5.272, 1.018, 17.609], [9.276, 8.775, 16.993], [10.414, 10.256, 19.012], [0.003, 4.943, 17.497], [10.43, 10.198, 16.72], [9.624, 3.103, 17.357], [2.981, 5.068, 20.676], [10.412, 2.782, 12.888], [2.29, 7.406, 13.865]]}, "structure_after_r2SCAN": {"cell_angstrom": [10.5, 10.5, 30.0], "elements": "O Si O O Si Si O O O O O Si O Si O Si O O Si O O O O Si Si O Si O Si O Si O O O Si Si O O Si O O O Si O Si O Si Si Si O O O Si Si O O O Si O O O O O O O Si O O O O O O O O O Hf Hf O O O O O O O O Hf O O O O O O O Hf O O O O O O Hf Hf O O O O Hf O Hf Hf O O O Hf Hf O O O O Hf O O O Hf O Hf O O O Hf Hf Hf O Hf O Hf O Hf Hf Hf Hf O O Hf O O O O Zr O Nb O O Nb Nb O Nb O O O Nb O O O O O Nb Zr O O O", "tags": "100000110010011000101101101111001010101110010001001100001110001000001010212211122222122112221212211112211111122111121221112122222222221111221111111111111111111111111111111", "positions_angstrom": [[8.265, 9.56, 9.763], [5.124, 1.172, 6.373], [5.323, 3.706, 8.711], [8.865, 1.651, 6.076], [7.66, 2.62, 6.595], [10.136, 1.412, 7.046], [7.816, 1.879, 13.025], [3.912, 0.446, 10.451], [8.237, 4.099, 6.342], [4.528, 6.225, 8.717], [10.11, 9.445, 11.764], [8.641, 9.618, 8.203], [7.549, 8.554, 5.351], [1.134, 3.405, 13.498], [2.258, 3.359, 12.284], [0.167, 6.698, 8.737], [8.772, 8.165, 7.501], [3.753, 8.69, 9.178], [2.979, 10.02, 9.53], [9.89, 0.076, 7.924], [1.817, 5.833, 11.632], [4.704, 1.281, 12.742], [0.75, 8.021, 7.941], [9.66, 7.898, 11.571], [0.78, 10.436, 11.274], [2.434, 0.303, 8.237], [7.141, 8.858, 10.722], [8.034, 7.924, 11.704], [2.023, 4.348, 11.002], [3.305, 4.289, 10.068], [5.025, 7.752, 8.761], [9.002, 6.321, 5.532], [6.089, 1.829, 10.45], [10.246, 2.674, 8.074], [8.781, 2.924, 12.224], [6.013, 2.256, 8.908], [8.216, 4.434, 12.619], [3.163, 4.462, 7.314], [10.277, 2.592, 9.761], [0.936, 4.957, 13.928], [6.21, 9.936, 11.485], [3.552, 1.296, 5.993], [1.809, 5.321, 7.011], [1.661, 0.422, 12.532], [9.44, 5.14, 6.561], [1.423, 5.681, 8.564], [2.34, 0.419, 6.627], [1.195, 6.32, 13.066], [8.935, 7.883, 5.892], [7.305, 10.165, 7.478], [1.718, 9.5, 10.368], [8.88, 2.795, 10.604], [4.047, 4.688, 8.706], [1.264, 8.144, 6.392], [5.156, 1.198, 8.011], [0.493, 4.634, 6.291], [6.196, 7.892, 9.85], [5.243, 0.746, 11.327], [0.341, 1.186, 10.338], [9.471, 5.82, 8.038], [0.996, 1.225, 6.221], [10.416, 8.448, 5.488], [10.25, 7.004, 12.78], [2.024, 6.709, 6.145], [6.22, 2.295, 5.883], [6.49, 9.203, 6.43], [7.465, 2.416, 8.199], [5.609, 8.139, 7.286], [10.153, 7.206, 10.174], [2.268, 9.375, 6.104], [0.716, 3.815, 10.224], [5.518, 10.246, 5.695], [3.972, 5.107, 24.418], [2.172, 3.359, 18.767], [6.457, 10.355, 22.65], [7.932, 3.356, 24.037], [8.913, 6.912, 20.334], [5.097, 8.604, 20.807], [2.125, 6.923, 18.877], [1.207, 3.352, 22.651], [3.974, 8.604, 24.414], [6.454, 3.357, 22.654], [9.179, 3.364, 22.45], [3.975, 1.606, 24.415], [9.027, 3.503, 15.175], [5.342, 5.107, 22.945], [3.932, 10.358, 22.458], [6.01, 0.275, 15.094], [7.787, 8.557, 20.469], [1.207, 6.852, 22.654], [1.532, 1.6, 24.465], [9.227, 1.608, 24.403], [7.728, 3.708, 18.587], [0.093, 5.103, 22.936], [3.35, 10.18, 15.111], [6.786, 8.607, 24.466], [1.532, 5.1, 24.466], [-0.238, 1.526, 20.839], [2.516, 8.587, 20.654], [5.058, 1.497, 20.512], [1.034, 1.616, 19.251], [0.096, 8.602, 22.934], [3.928, 6.858, 22.459], [5.069, 5.104, 20.847], [-0.293, 7.122, 18.764], [-0.272, 3.273, 19.069], [6.352, 1.818, 18.619], [1.836, 2.493, 14.615], [6.281, 8.503, 18.94], [0.097, 1.602, 22.933], [6.787, 1.605, 24.464], [2.548, 1.671, 20.64], [7.525, 1.97, 16.863], [8.691, 10.425, 20.318], [3.677, 3.343, 20.27], [1.532, 8.604, 24.465], [6.394, 3.426, 14.858], [6.456, 6.855, 22.655], [1.209, 10.353, 22.648], [1.048, 5.096, 19.065], [7.735, 5.197, 20.694], [0.722, 9.851, 15.069], [9.225, 5.108, 24.41], [8.818, 3.451, 20.451], [9.227, 8.604, 24.406], [7.933, 6.854, 24.038], [3.927, 3.361, 22.46], [9.18, 6.857, 22.449], [6.785, 5.105, 24.468], [2.678, 3.352, 24.044], [7.933, 10.354, 24.035], [5.344, 1.605, 22.943], [9.183, 10.356, 22.449], [2.679, 10.352, 24.041], [-0.139, 8.586, 20.786], [6.311, 5.174, 19.224], [0.097, 1.591, 17.187], [3.67, 6.862, 20.344], [2.679, 6.852, 24.044], [5.345, 8.606, 22.943], [3.726, 10.353, 20.328], [7.65, 6.734, 18.563], [-0.165, 5.209, 20.71], [9.308, 6.838, 16.852], [8.893, 0.523, 15.232], [7.749, 1.789, 20.334], [5.135, 3.534, 18.815], [0.5, 7.084, 15.833], [2.982, 1.075, 13.759], [5.062, 6.735, 18.878], [7.735, 4.588, 14.457], [7.109, 10.4, 18.938], [4.461, 9.474, 18.6], [4.715, 9.826, 16.602], [1.13, 8.628, 19.247], [6.142, 8.734, 16.867], [7.32, 1.47, 14.911], [2.077, 10.376, 19.07], [1.096, 9.027, 17.312], [3.464, 8.152, 16.455], [1.898, 8.336, 15.499], [7.922, 6.079, 15.549], [4.938, 1.055, 17.394], [8.933, 8.816, 16.811], [10.043, 10.281, 18.836], [-0.335, 4.991, 17.326], [10.105, 10.225, 16.548], [9.282, 3.151, 17.19], [2.573, 5.1, 20.509], [10.276, 2.801, 12.855], [2.17, 7.383, 13.812]]}, "run_times": ["melt and quench of 2 cells with the learned potential PET-MAD, 64 runs (171 atoms): 4,089 to 6,558 s each on 4 vCPUs (AMD EPYC).", "r²SCAN relaxation, 128 runs (171 atoms): 105 to 1,025 s each on 16 vCPUs (AMD EPYC, Intel Xeon).", "HSE06 single point, 4 runs (171 atoms): 503 to 756 s each on 16 vCPUs (AMD EPYC)."]}